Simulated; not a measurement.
{"formula": "K4Mg3MnF12", "space_group": "Im-3m", "property": "refractive index and optical absorption", "method": {"name": "r²SCAN+U by independent particles, moved to HSE06's gap, without excitons, local fields, phonons or spin–orbit coupling", "program": "dft", "known_error": "We have no test on magnets, and in our tests on 54 other crystals with direct gaps over 1.2 eV, it missed the refractive index measured below the gap by 3% on average."}, "notes": ["In a magnet one shift for all transitions is crude, and those within an ion's own shell, which colour many such crystals, are missing.", "The onsets share the error of HSE06's gap. We have no test on such salts of divalent manganese, and in our tests on ten ionic halides without moments, to which it gave 4 to 6 eV, HSE06 was 1.1 to 2.6 eV narrower than the measured band gap.", "The remaining notes are on the crystal's structure and ground state.", "In our tests on five chlorides and bromides, the gap in r²SCAN with a U was up to 1.5 eV too narrow. We have tested no fluoride, whose gap may be several eV too narrow.", "r²SCAN+U can choose the wrong magnetic order, or give one to a crystal that really has none."], "caution": "The crystal's structure or ground state is in some doubt; see the notes after the results.", "structure": {"cell": {"a": 8.07}, "sites": [["K", "8c", 0.25, 0.25, 0.25], ["Mg", "6b", 0, 0.5, 0.5], ["Mn", "2a", 0, 0, 0], ["F", "12d", 0.25, 0, 0.5], ["F", "12e", 0.2585, 0, 0]], "relaxed_in": "r²SCAN+U (U = 1.7 eV on Mn)", "starting_structure": "a calculated one from the Alexandria database"}, "values": {"refractive_index_at_long_wavelengths": 1.43, "electronic_permittivity": 2.04, "refractive_index_at_589_nm": 1.43, "abbe_number": 110, "onset_of_direct_absorption_at_1_per_μm_eV": 8.24, "onset_above_band_gap_eV": 2.25, "onset_of_direct_absorption_at_10_per_μm_eV": 9.52, "direct_absorption_at_589_nm_per_μm": 0, "efficiency_of_an_ideal_solar_cell_0.5_μm_thick_by_direct_absorption_percent": 0.0}, "ground_state": {"method": "r²SCAN+U", "program": "dft", "energy_above_hull_meV_per_atom": 3, "magnetic_order": "ferromagnetic", "kind_of_order_is_decided_in_this_method": false}, "notes_on_the_results": {"notes": ["Every transition is moved up by 1.07 eV, which makes the least direct gap 6.02 eV, as in HSE06. The band gap in HSE06 is 6.00 eV, and without phonons nothing is absorbed between the two. The calculated cell is nearly 4 copies of a smaller one, whose bands it folds together, so the least direct gap here may be an indirect gap of that smaller cell.", "The transition across r²SCAN+U's least direct gap, at Γ in this cell's folded zone, is forbidden or nearly so: its Kane energy 2|p|²/m is under 0.01 eV. No transition at that point up to 3.0 eV higher has a mean Kane energy of 1 eV.", "Direct absorption that is under 1 per μm, but can still matter in a thick piece, begins at the least direct gap of 6.02 eV.", "The remaining notes are on the crystal's structure and ground state.", "The magnetic order is undecided, since the lowest states are too close to rank with confidence.", "The gap depends on the order: in r²SCAN+U and on the same k-points, another state, with opposed spins and no net moment, has a gap that is 0.13 eV wider."]}, "run_times": {"this_property": ["HSE06 single point with band energies (20 atoms, 3×3×3 k-mesh, bands at 3 k-points, spin-polarised): 31 s on 16 vCPUs (Intel Xeon).", "r²SCAN+U single point with independent-particle optics (20 atoms, 6×6×6 k-mesh, 148 bands, k·p interpolation between the k-points, spin-polarised): 2.8 min on 4 vCPUs (Intel Xeon).", "r²SCAN+U single point with independent-particle optics (20 atoms, 6×6×6 k-mesh, 1 k-point for the optics, 42 empty bands, spin-polarised): 1.7 min on 4 vCPUs (Intel Xeon).", "Together these used 26 vCPU-minutes."]}}